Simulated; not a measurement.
{"formula": "Li3Au3In2", "space_group": "R3m", "property": "Mössbauer parameters", "of": {"nucleus": "197Au"}, "method": {"name": "r²SCAN", "program": "dft", "known_error": "Those of linear gold(I) were 11 to 38% too small, and those of square-planar gold(III) up to 1.9 mm/s off, most of all where the measured one is near zero."}, "notes": ["Spin–orbit coupling is left out, which can move the gradients at and beside Au and In. In our tests it moved some heavy elements' by next to nothing, and Bi's in Bi₂Se₃ by over half.", "The line was fitted to shifts from −1.47 to +2.45 mm/s, so one outside that range may be further off."], "caution": "Some of these results are doubtful; see the notes after them.", "structure": {"cell": {"a": 4.606, "c": 22.724}, "sites": [["Li", "3a", 0, 0, 0], ["Li", "3a", 0, 0, 0.1296], ["Li", "3a", 0, 0, 0.5067], ["Au", "3a", 0, 0, 0.3842], ["Au", "3a", 0, 0, 0.6281], ["Au", "3a", 0, 0, 0.8727], ["In", "3a", 0, 0, 0.2564], ["In", "3a", 0, 0, 0.751]], "relaxed_in": "r²SCAN", "starting_structure": "a calculated one from the Alexandria database"}, "values": {"sites": {"Au1": {"isomer_shift_mm_per_s": null, "quadrupole_splitting_mm_per_s": 0.2, "Vzz_1e21_V_per_m2": 1.9, "asymmetry": 0, "Vzz_axis": "along c (along its bonds to In and Li)"}, "Au2": {"isomer_shift_mm_per_s": null, "quadrupole_splitting_mm_per_s": 0.25, "Vzz_1e21_V_per_m2": 2.39, "asymmetry": 0, "Vzz_axis": "along c (along its bonds to In and Li)"}, "Au3": {"isomer_shift_mm_per_s": null, "quadrupole_splitting_mm_per_s": -0.25, "Vzz_1e21_V_per_m2": -2.33, "asymmetry": 0, "Vzz_axis": "along c (along its bonds to In and Li)"}}}, "ground_state": {"method": "r²SCAN", "program": "dft", "energy_above_hull_meV_per_atom": 11, "magnetic_order": "none"}, "notes_on_the_results": {"notes": ["The parameters are for atoms at rest. Velocities are for the γ ray of 77.3 keV. The splitting has the sign of eQVzz, for the ground level's tabulated quadrupole moment Q of +547 mb (Stone, IAEA, INDC(NDS)-0833, 2021). A site's number counts its element's sites in the structure's order.", "At Au1 the isomer shift comes out as +3.71 mm/s.", "At Au1, a coarser mesh of k-points changes the quadrupole splitting by 0.01 mm/s.", "At Au2 the isomer shift comes out as +2.85 mm/s.", "At Au2, a coarser mesh of k-points changes the quadrupole splitting by 0.03 mm/s.", "At Au3 the isomer shift comes out as +3.43 mm/s.", "By Löwdin's projections in the DFT code, Au1's d orbitals hold 9.71 electrons, and dxy + dx²−y² − (dxz + dyz)/2 − dz² is −0.01, with z along the axis of Vzz; Au2's d orbitals hold 9.73 electrons, and dxy + dx²−y² − (dxz + dyz)/2 − dz² is 0.00, with z along the axis of Vzz; Au3's d orbitals hold 9.75 electrons, and dxy + dx²−y² − (dxz + dyz)/2 − dz² is +0.01, with z along the axis of Vzz. These counts move charge from anions to cations, so they compare only between sites with like neighbours, and to about 0.03 electron. A positive imbalance makes Vzz more positive, but uneven p orbitals, which aren't counted, often outweigh it.", "The isomer shift is against a source in Pt, from the density at the nucleus by a straight line that is fitted to the measured shifts of 12 sites. It misses those by nearly a fifth of their range, so the shift isn't given as a value."]}, "run_times": {"this_property": ["r²SCAN single point with electric field gradients (8 atoms, 2,916 k-points): 2.9 min on 4 vCPUs (Intel Xeon).", "r²SCAN single point with electric field gradients on a coarser k-mesh as a check (8 atoms, 1,372 k-points): 66 s on 4 vCPUs (Intel Xeon).", "r²SCAN single point (8 atoms, 784 k-points): 31 s on 4 vCPUs (Intel Xeon).", "Together these used 18 vCPU-minutes."]}}